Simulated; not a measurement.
{"formula": "AgCrP2O7", "space_group": "P2_1/c", "property": "effective masses", "method": {"name": "r²SCAN+U without spin–orbit coupling or phonons, as the bare bands' conductivity masses, averaged over each edge's carriers at 300 K", "program": "The DFT code and BoltzTraP2 26.3.1"}, "notes": ["A carrier's mass is the harmonic mean over directions.", "The distance to the next band is the least at one k-point, among the states within 0.1 eV of the edge.", "The moments are held in their order, which a real crystal may have lost at 300 K. Another order, even of nearly the same energy, can halve or double a heavy mass.", "These masses can depend strongly on the U, and with the same U two codes differed by a quarter in one of our tests. Real carriers in such a crystal may hop as small polarons, which are left out.", "Coordinates of k are in the reciprocal axes of the conventional cell.", "The remaining notes are on the crystal's structure and ground state.", "In our tests on oxides, the gap in r²SCAN with a U missed measured ones by 0.5 eV on average, and was about as often too wide as too narrow.", "r²SCAN+U can choose the wrong magnetic order, or give one to a crystal that really has none."], "caution": "Some of these results are doubtful; see the notes after them.", "values": {"electron_mass_mₑ": 4.5, "electron_masses_by_direction_mₑ": {"at 6° from a": 2.3, "at 6° from the normal to the ab plane": 7.7, "along b": 9.4}, "electron_density_of_states_mass_mₑ": 6.8, "effective_density_of_conduction_states_at_300_K_per_cm3": 4.5e+20, "conduction_bottom_at": "zone-boundary point k = (0.5, 0, 0)", "distance_to_the_next_conduction_band_of_its_spin_eV": 0.02, "hole_mass_mₑ": 7.1, "hole_masses_by_direction_mₑ": {"at 10° from the normal to the bc plane": 4.6, "at 10° from c": 7.6, "along b": 14}, "hole_density_of_states_mass_mₑ": 5.5, "effective_density_of_valence_states_at_300_K_per_cm3": 3.3e+20, "valence_top_at": "zone-boundary point k = (0, 0.5, 0)", "distance_to_the_next_valence_band_of_its_spin_eV": 0.0}, "structure": {"cell": {"a": 7.323, "b": 7.949, "c": 9.504, "beta": 111.84}, "sites": [["Ag", "4e", 0.2007, 0.0282, 0.1847], ["Cr", "4e", 0.2402, 0.0057, 0.7506], ["P", "4e", 0.1749, 0.7067, 0.9533], ["P", "4e", 0.4233, 0.2468, 0.0443], ["O", "4e", 0.0348, 0.584, 0.8445], ["O", "4e", 0.1443, 0.6099, 0.3989], ["O", "4e", 0.1846, 0.6967, 0.1153], ["O", "4e", 0.307, 0.2076, 0.8791], ["O", "4e", 0.3124, 0.1325, 0.6044], ["O", "4e", 0.383, 0.6518, 0.9467], ["O", "4e", 0.4918, 0.0884, 0.1422]], "relaxed_in": "r²SCAN+U (U = 1 eV on Cr)", "starting_structure": "a guess, made by putting other elements into another crystal's structure, and relaxing or resizing it with learned potentials"}, "ground_state": {"method": "r²SCAN+U", "program": "dft", "energy_above_hull_meV_per_atom": 0, "magnetic_order": "antiferromagnetic"}, "notes_on_the_results": {"on_the_method": {"known_error": "We have no test on magnets or on bands as narrow as its electrons' and holes', whose masses depend strongly on the functional and the U, and whose real carriers often hop as small polarons."}}, "run_times": {"this_property": ["r²SCAN+U single point with band energies, 7 runs (44 atoms, 80 k-points, spin-polarised): from 83 s (bands at 61 k-points) to 2.9 min (bands at 160 k-points) on 16 vCPUs (AMD EPYC), summing to 16 min.", "BoltzTraP2, band interpolation and Boltzmann transport (44 atoms, 26 bands, 320 irreducible k-points): 11 s on 4 vCPUs (AMD EPYC).", "Together these used 4.3 vCPU-hours."]}}